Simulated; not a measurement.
{"series": "A molecule breaks one of a surface atom's bonds (the proton's relay: none; the surface: β-Si₃N₄(0001) with 6.0 NH₂ and 6.0 NH per nm²; the site: 1; the bond: to NH₂; the atom's end groups: (NH₂); the atom's bonds to the solid: 3; the reacting element: Hf)", "what_changes": "the etchant", "about": "These values are gathered from the members' own records, and the series may have further members that aren't given here. A pair of members is compared in the methods that have both. The methods disagree on it if two put it in opposite orders, each by more than any stated margin, and it's otherwise too close to tell if one is within that margin. Signs are counted likewise. A percentage is null where the mean size is within the margin. Agreement between methods doesn't show that they're right.", "quantities": [{"quantity": "the reaction energy, in eV", "methods_and_checks": [{"for": ["HCl"], "about": "Plane-wave PAW DFT on slabs in VASP 6.6.1, with no zero-point terms. A learned potential proposed the structures, r²SCAN+rVV10 converged them, and any other method is a single point on those. Where 17 saddles from the same search were set against experiments, mostly for small molecules on silicon and metals, r²SCAN+rVV10's energy from the gas was off by 0.38 eV on average (70% of their mean size), and too low in 16. Against seven measured activation energies of eliminations from silanes, halodisilanes and germanes in the gas, r²SCAN+rVV10 with zero-point terms was off by 0.18 eV on average (8%), and missed our mark on the changes between like reactions (0.28 eV off, or about 100% of their mean size). On those molecules ωB97M-V (7%) and CCSD(T) (5%) met our marks. The highest step of one atom's removal didn't predict the measured activation energies of eight whole etches of Si and SiO₂, and missed our mark. Three of those, all by halogens or their atoms, had a stage for which no path to a stable product was found, and the other five were off by 0.8 eV on average (about 80%). These checks, and any counts of repeated searches, are from calculations in our DFT code, another code. The quickest 26 of 28 steps that were searched afresh in both codes had the same sort of outcome, though in one a search found only a part of the path. Their r²SCAN+rVV10 barriers and other energies differed by a mean 0.018 eV (under 2%), and by at most 0.05 eV but for two reaction energies (0.13 and 0.28 eV), whose searches probably found different products. The other 2 weren't compared. RPBE has no dispersion term, so can put a state that dispersion binds, as it does a large adsorbed molecule, far too high. The methods' agreement is therefore also counted without it."}, {"for": ["HF"], "about": "Plane-wave PAW DFT on slabs in VASP 6.6.1, with no zero-point terms. A learned potential proposed the structures, r²SCAN+rVV10 converged them, and any other method is a single point on those. Where 17 saddles from the same search were set against experiments, mostly for small molecules on silicon and metals, r²SCAN+rVV10's energy from the gas was off by 0.38 eV on average (70% of their mean size), and too low in 16. Against seven measured activation energies of eliminations from silanes, halodisilanes and germanes in the gas, r²SCAN+rVV10 with zero-point terms was off by 0.18 eV on average (8%), and missed our mark on the changes between like reactions (0.28 eV off, or about 100% of their mean size). On those molecules ωB97M-V (7%) and CCSD(T) (5%) met our marks. The highest step of one atom's removal didn't predict the measured activation energies of eight whole etches of Si and SiO₂, and missed our mark. Three of those, all by halogens or their atoms, had a stage for which no path to a stable product was found, and the other five were off by 0.8 eV on average (about 80%). These checks, and any counts of repeated searches, are from calculations in our DFT code, another code. The quickest 26 of 28 steps that were searched afresh in both codes had the same sort of outcome, though in one a search found only a part of the path. Their r²SCAN+rVV10 barriers and other energies differed by a mean 0.018 eV (under 2%), and by at most 0.05 eV but for two reaction energies (0.13 and 0.28 eV), whose searches probably found different products. The other 2 weren't compared. RPBE has no dispersion term, so can put a state that dispersion binds, as it does a large adsorbed molecule, far too high. The methods' agreement is therefore also counted without it. A value “on a cluster” is a hybrid's on the slab, corrected to the named method on a cluster that is cut from it, and so isn't independent of that hybrid's."}], "members": [{"member": "HCl", "note": "Its own record lists a doubt.", "r²SCAN+rVV10": -1.45, "HSE06-D3(BJ)": -1.48, "rev-vdW-DF2": -1.4, "RPBE": -1.42}, {"member": "HF", "note": "Its own record lists a doubt. In its adsorbed complex a proton is shared or has passed to a base.", "r²SCAN+rVV10": -1.38, "HSE06-D3(BJ)": -1.3, "rev-vdW-DF2": -1.34, "RPBE": -1.49, "ωB97M-V on a cluster": -1.33}], "agreement": {"margin": 0.03, "all methods but RPBE and ωB97M-V on a cluster": {"on_each_member's_sign": {"agree": 2, "disagree": 0}, "on_each_pair's_order": {"agree": 1, "disagree": 0}}, "all methods": {"on_each_member's_sign": {"agree": 2, "disagree": 0}, "on_each_pair's_order": {"agree": 0, "disagree": 1}}, "HSE06-D3(BJ) against r²SCAN+rVV10": {"on_each_member's_sign": {"agree": 2, "disagree": 0}, "on_each_pair's_order": {"agree": 1, "disagree": 0}, "mean_difference": 0.025, "mean_absolute_difference_as_percent_of_the_mean_size": 3.9, "mean_absolute_difference_in_changes_between_members_as_percent_of_their_mean_size": 157.1}, "rev-vdW-DF2 against r²SCAN+rVV10": {"on_each_member's_sign": {"agree": 2, "disagree": 0}, "on_each_pair's_order": {"agree": 1, "disagree": 0}, "mean_difference": 0.045, "mean_absolute_difference_as_percent_of_the_mean_size": 3.2, "mean_absolute_difference_in_changes_between_members_as_percent_of_their_mean_size": 14.3}, "RPBE against r²SCAN+rVV10": {"on_each_member's_sign": {"agree": 2, "disagree": 0}, "on_each_pair's_order": {"agree": 0, "disagree": 1}, "mean_difference": -0.04, "mean_absolute_difference_as_percent_of_the_mean_size": 4.9, "mean_absolute_difference_in_changes_between_members_as_percent_of_their_mean_size": 200.0}}}]}